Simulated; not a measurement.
{"formula": "CaYPt10", "space_group": "Pmmm", "property": "relaxed structure and formation energy", "method": {"name": "r²SCAN", "program": "our DFT code", "known_error": "On alloys and other crystals with few anions or none in our tests, it missed measured formation enthalpies by 0.05 eV per atom and volumes by 1.5% on average. Its competing phases and elements may have used any of our builds. Put on one zero, their energies agreed within 0.13 meV per atom in nine of ten, but about one magnetic run in fifty ended in another state."}, "notes": ["A learned potential took the relaxation's first steps, and DFT finished it. No distortion of lower symmetry was looked for, except any that an order of spins or orbitals brings, so the crystal may be unstable against one.", "The values with spin–orbit coupling rest on a further run, with no atom moved. All the others leave it out. In our tests on six compounds, our DFT code and VASP differed by 0.01 eV per atom on average in the coupling's effect on the formation energy.", "The hull is built from a list of measured and predicted phases of these elements, in the same method. Most of those were relaxed by a learned potential and then loosely by DFT, which in a few left the potential's cell as it was.", "In our tests the cohesive energies of 22 transition metals missed by 0.4 eV per atom on average, and a compound carries its elements' errors in proportion.", "The states at the Fermi level are averaged over about 0.1 eV.", "A label such as Pt1 counts that element's sites, in the structure's order.", "The formation energy is relative to fcc Ca, hcp Y (ferromagnetic in r²SCAN, unlike the real metal; the moments lower that metal by about 40 meV per Y atom) and fcc Pt.", "Our list of phases has no other structure of this formula, so none was compared."], "structure": {"cell": {"a": 4.415, "b": 5.328, "c": 9.227}, "sites": [["Ca", "1a", 0, 0, 0], ["Y", "1g", 0, 0.5, 0.5], ["Pt", "1d", 0.5, 0, 0.5], ["Pt", "1f", 0.5, 0.5, 0], ["Pt", "2q", 0, 0, 0.3349], ["Pt", "2r", 0, 0.5, 0.1688], ["Pt", "4v", 0.5, 0.2515, 0.2522]], "relaxed_in": "r²SCAN", "before_relaxation": {"source": "a calculated one from the Alexandria database", "space_group": "Pmmm", "cell": {"a": 4.44, "b": 5.394, "c": 9.28}, "sites": [["Ca", "1a", 0, 0, 0], ["Y", "1g", 0, 0.5, 0.5], ["Pt", "1d", 0.5, 0, 0.5], ["Pt", "1f", 0.5, 0.5, 0], ["Pt", "2q", 0, 0, 0.3351], ["Pt", "2r", 0, 0.5, 0.1684], ["Pt", "4v", 0.5, 0.2516, 0.2525]]}}, "values": {"formation_energy_eV_per_atom": -0.667, "energy_above_hull_meV_per_atom": 0, "cohesive_energy_eV_per_atom": 5.92, "band_gap_eV": 0.0, "states_at_fermi_level_per_eV_per_atom": 0.65, "unenhanced_sommerfeld_coefficient_mJ_per_K2_per_mol_of_atoms": 1.54, "density_g_per_cm3": 15.91, "volume_Å3_per_atom": 18.09, "magnetic_order": "none", "formation_energy_with_spin_orbit_eV_per_atom": -0.645, "band_gap_with_spin_orbit_eV": 0.0, "states_at_fermi_level_with_spin_orbit_per_eV_per_atom": 0.66, "dimensions_of_bonding": 3, "is_polar": false, "nearest_neighbours_Å": {"Pt–Pt": 2.65, "Y–Pt": 3.06, "Ca–Pt": 3.09}, "neighbours": {"Ca": "18 Pt (6 at 3.09, 4 at 3.46 and 8 at 3.48 Å)", "Y": "18 Pt (6 at 3.06 to 3.07 and 12 at 3.44 to 3.46 Å)", "Pt1": "8 Pt (4 at 2.65 and 4 at 2.68 Å) and 4 Y at 3.46 Å [icosahedron]", "Pt2": "8 Pt (4 at 2.68 and 4 at 2.70 Å) and 4 Ca at 3.46 Å [distorted icosahedron]", "Pt3": "9 Pt (6 at 2.68 to 2.69 and 3 at 3.05 to 3.07 Å), 2 Y at 3.07 Å and 1 Ca at 3.09 Å", "Pt4": "9 Pt (6 at 2.69 to 2.70 and 3 at 3.07 to 3.11 Å), 1 Y at 3.06 Å and 2 Ca at 3.09 Å", "Pt5": "8 Pt (2 at 2.65, 2 at 2.68 and 4 at 2.69 Å), 2 Y at 3.44 Å and 2 Ca at 3.48 Å [distorted icosahedron]"}, "lowest_mixture_of_other_formulas": [{"formula": "CaPt5", "space_group": "P6/mmm", "share_of_atoms": 0.5, "formation_energy_eV_per_atom": -0.589, "structure_is_from": "the Materials Project"}, {"formula": "YPt5", "space_group": "P6/mmm", "share_of_atoms": 0.5, "formation_energy_eV_per_atom": -0.741, "structure_is_by_analogy": true}], "energy_above_that_mixture_meV_per_atom": -2}, "notes_on_the_results": {"notes": ["The relaxed crystal is itself among the listed phases, one from Alexandria.", "No lower state came from starting with parallel spins."]}, "run_times": {"relaxation_and_ground_state": ["The learned potential PET-MAD, first guess at the structure, which DFT may not use (12 atoms): 9 s on 4 vCPUs (AMD EPYC).", "Our DFT code, r²SCAN single point, 5 runs (12 atoms): from 19 s (144 k-points, light settings) to 42 s (392 k-points) on 4 vCPUs (AMD EPYC), summing to 2.4 min.", "Our DFT code, r²SCAN relaxation, 2 runs (12 atoms, 4 steps): 12 s (180 k-points) and 19 s (392 k-points) on 16 vCPUs (AMD EPYC).", "Our DFT code, r²SCAN single point with band energies (12 atoms, 210 k-points, bands at 210 k-points): 15 s on 16 vCPUs (AMD EPYC).", "Our DFT code, r²SCAN single point with density of states (12 atoms, 108 k-points, 864-point k-mesh for the density of states): 17 s on 16 vCPUs (AMD EPYC).", "Our DFT code, r²SCAN+SOC single point with density of states (12 atoms, 108 k-points, 864-point k-mesh for the density of states): 44 s on 16 vCPUs (AMD EPYC).", "Together these used 39 vCPU-minutes."]}}